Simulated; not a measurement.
{"material": "SrSn₀.₅Ti₀.₅O₃/KTa₀.₇₅Nb₀.₂₅O₃ on SrSn₀.₅Ti₀.₅O₃(001)", "family": "junctions of perovskite oxides", "design": {"substrate": "SrSn0.5Ti0.5O3", "face": "001", "first": "SrSn0.5Ti0.5O3", "second": "KTa0.75Nb0.25O3"}, "junction": "SrSn₀.₅Ti₀.₅O₃/KTa₀.₇₅Nb₀.₂₅O₃ on SrSn₀.₅Ti₀.₅O₃(001)", "structure": "perovskite", "substrate": "SrSn₀.₅Ti₀.₅O₃", "face": "(001)", "method": {"program": "dft", "version": "0.2.0 for most permittivities and relaxations of superlattices", "settings": "PAW at 520 eV. Each layer is relaxed in r²SCAN as a strained bulk crystal. Its band edges are those of a dielectric-dependent hybrid, which is PBE0 with its share of exact exchange set once to the inverse of the layer's electronic permittivity in r²SCAN. r²SCAN adds the shifts from a finer k-mesh and from spin–orbit coupling. The potentials at the atoms of an r²SCAN superlattice line up the two layers, whose middles are held while the interfaces relax, and the barriers are the mean of its two interfaces'."}, "check_against_measurements": {"summary": "The barrier for holes was compared with five measured junctions (Schafranek et al., 2011; Treske et al., 2015; Baniecki et al., 2017; Kim et al., 2019; Hoffmann et al., 2026), which are too few for a verdict. Two of the five are photoemission values that their authors think 0.3 and 0.4 eV too small, and two more junctions were left out since laboratories disagree. Its mean error was 0.58 eV in a value, more than the measured values' mean size of 0.34 eV, and 0.43 eV in a change between two junctions, which beats predicting no change (0.73 eV) only through one of the five. Two barriers calculated as 1.1 eV were measured as 0.16 and 0.30 eV, and one calculated as −0.54 eV as 0.15 eV. HSE06, which hadn't been chosen beforehand, did better on the same five, with 0.37 eV in a value and 0.16 eV in a change. The barrier for electrons did worse than predicting no change, with a mean error of 1.2 eV on six junctions, whose values were derived from valence offsets and gaps, or from tunnelling fits that their authors call underestimates (Kim et al., 2017 and 2019; Cho et al., 2021). Alloys and the gaps are unchecked.", "properties": {"barrier for holes": {"bar": "missed, with too few cases, an error in a change of 0.43 eV, against a bar of 0.35 and 0.73 for predicting no change, and an error in a value of 0.58 eV, against a bar of 0.17", "least_change_taken_as_resolved": "0.75 eV"}}, "failed": {"barrier for electrons": "an error in a change of 0.83 eV, against a bar of 0.13 and 0.27 for predicting no change"}}, "warnings": "An alloy is one small ordered cell, the interfaces are undoped, and the atoms don't vibrate. Whether a layer could be grown, or would relax its strain, separate or take another structure, is untested. Each bulk layer keeps a centre of inversion, so a ferroelectric is calculated unpolarised. The superlattice's free planes can polarise. In five junctions with a titanate, barring their moves in the plane changed the r²SCAN line-up by up to 0.05 eV. Relaxed in the DFT code's r²SCAN, eleven alloys' lattice constants lay from 0.1% below to 0.8% above the interpolated ones, so an alloy's strains can be out by that much. Two B cations in equal amounts are in rock-salt order, whose gap may be far from a random alloy's. The layers share an AO plane at one interface and a BO₂ plane at the other, and the barriers are the mean of the two. Those planes leave no charge even where the cations' valences differ, so any electron gas is left out.", "definitions": "The barrier for electrons is the second layer's conduction edge less the first's, and that for holes is the first's valence edge less the second's. Of the four methods, the last is the result, and the only one that the check against measurements speaks of. The substrate only sets the lattice in the plane. Strain is positive under tension, against a lattice that in an alloy is interpolated linearly between calculated ones.", "barriers_from_the_first_layer_into_the_second_eV": {"r²SCAN": {"electrons": -1.275, "holes": -0.065}, "HSE06": {"electrons": -1.424, "holes": -0.127}, "dielectric-dependent hybrid": {"electrons": -1.466, "holes": -0.268}, "that hybrid with spin–orbit coupling": {"electrons": -1.515, "holes": -0.27}}, "calculated_alignment": "straddling (type I)", "layers": [{"material": "SrSn₀.₅Ti₀.₅O₃", "is_an_ordered_model_of_an_alloy": true, "strains_along_the_cell_vectors_in_the_plane_percent": [0.0, 0.0], "principal_strains_in_the_plane_percent": [0.0, 0.0], "strain_along_the_growth_percent": -0.07, "mean_bonds_A": {"Sn–O": 2.05, "Ti–O": 1.96}, "mean_B_O_B_angles_degrees": {"in the plane": 165.6, "across the plane": 163.9}, "electronic_permittivity_r2scan": 4.54, "share_of_exact_exchange": 0.22, "orbitals_of_the_edges_r2scan": {"valence": {"O 2p": 0.996}, "conduction": {"O 2s": 0.089, "O 2p": 0.083, "Sn 5s": 0.169, "Ti 3d": 0.655}}, "gap_eV": {"r²SCAN": 3.652, "HSE06": 4.788, "dielectric-dependent hybrid": 5.251, "that hybrid with spin–orbit coupling": 5.251}, "structure_before_relaxing_A": {"symbols": ["O", "O", "O", "O", "O", "O", "O", "O", "O", "O", "O", "O", "Sn", "Ti", "Ti", "Sn", "Sr", "Sr", "Sr", "Sr"], "cell": [[5.623, 0.0, 0.0], [0.0, 5.623, 0.0], [0.0, 0.0, 7.953]], "positions": [[1.265175, 1.546325, -0.198803], [4.076675, 1.265175, 0.198803], [1.546325, 4.357825, -0.198803], [4.357825, 4.076675, 0.198803], [0.281181, 0.0, 1.98825], [2.530319, 2.8115, 1.98825], [1.265175, 1.546325, 4.175303], [4.076675, 1.265175, 3.777697], [1.546325, 4.357825, 4.175303], [4.357825, 4.076675, 3.777697], [-0.281181, 0.0, 5.96475], [3.092681, 2.8115, 5.96475], [0.0, 0.0, 0.0], [2.8115, 2.8115, 0.0], [0.0, 0.0, 3.9765], [2.8115, 2.8115, 3.9765], [2.8115, 0.0, 1.98825], [0.0, 2.8115, 1.98825], [2.8115, 0.0, 5.96475], [0.0, 2.8115, 5.96475]]}, "structure_after_relaxing_A": {"symbols": ["O", "O", "O", "O", "O", "O", "O", "O", "O", "O", "O", "O", "Sn", "Ti", "Ti", "Sn", "Sr", "Sr", "Sr", "Sr"], "cell": [[5.623, 0.0, 0.0], [0.0, 5.623, 0.0], [-0.008905, 0.0, 7.947456]], "positions": [[1.328224, 1.538531, 7.742741], [4.08254, 1.334478, 0.206767], [1.531555, 4.288522, 7.740688], [4.285872, 4.084469, 0.204715], [0.276612, 0.025645, 2.032455], [2.530435, 2.837145, 1.941273], [1.266588, 1.477022, 4.180495], [4.144176, 1.272969, 3.769013], [1.469919, 4.350031, 4.178443], [4.347508, 4.145978, 3.766961], [5.337483, -0.025645, 5.915001], [3.08366, 2.785855, 6.006182], [-0.0, 0.0, -0.0], [2.8115, 2.8115, 0.0], [-0.004452, 0.0, 3.973728], [2.807048, 2.8115, 3.973728], [2.825428, -0.067277, 1.986226], [-0.01838, 2.744223, 1.987502], [2.788667, 0.067277, 5.96123], [0.009476, 2.878777, 5.959953]]}}, {"material": "KTa₀.₇₅Nb₀.₂₅O₃", "is_an_ordered_model_of_an_alloy": true, "strains_along_the_cell_vectors_in_the_plane_percent": [-0.39, -0.39], "principal_strains_in_the_plane_percent": [-0.39, -0.39], "strain_along_the_growth_percent": 0.14, "mean_bonds_A": {"Ta–O": 1.991, "Nb–O": 1.993}, "mean_B_O_B_angles_degrees": {"in the plane": 180.0, "across the plane": 180.0}, "electronic_permittivity_r2scan": 5.09, "share_of_exact_exchange": 0.196, "orbitals_of_the_edges_r2scan": {"valence": {"O 2p": 1.0}, "conduction": {"Ta 5d": 0.44, "Nb 4d": 0.554}}, "gap_eV": {"r²SCAN": 2.313, "HSE06": 3.237, "dielectric-dependent hybrid": 3.517, "that hybrid with spin–orbit coupling": 3.466}, "structure_before_relaxing_A": {"symbols": ["O", "O", "O", "O", "O", "O", "O", "O", "O", "O", "O", "O", "Ta", "Ta", "Ta", "Nb", "K", "K", "K", "K"], "cell": [[5.623, 0.0, 0.0], [0.0, 5.623, 0.0], [0.0, 0.0, 8.001725]], "positions": [[1.265175, 1.546325, -0.200049], [4.076675, 1.265175, 0.200049], [1.546325, 4.357825, -0.200049], [4.357825, 4.076675, 0.200049], [0.281142, 0.0, 2.000431], [2.530358, 2.8115, 2.000431], [1.265175, 1.546325, 4.200912], [4.076675, 1.265175, 3.800814], [1.546325, 4.357825, 4.200912], [4.357825, 4.076675, 3.800814], [-0.281142, 0.0, 6.001294], [3.092642, 2.8115, 6.001294], [0.0, 0.0, 0.0], [2.8115, 2.8115, 0.0], [0.0, 0.0, 4.000863], [2.8115, 2.8115, 4.000863], [2.8115, 0.0, 2.000431], [0.0, 2.8115, 2.000431], [2.8115, 0.0, 6.001294], [0.0, 2.8115, 6.001294]]}, "structure_after_relaxing_A": {"symbols": ["O", "O", "O", "O", "O", "O", "O", "O", "O", "O", "O", "O", "Ta", "Ta", "Ta", "Nb", "K", "K", "K", "K"], "cell": [[5.623, 0.0, 0.0], [0.0, 5.623, 0.0], [9e-06, -0.000495, 7.994083]], "positions": [[1.405566, 1.405186, 7.993983], [4.217355, 1.40552, 5.2e-05], [1.405654, 4.216985, 7.994031], [4.217443, 4.21732, 0.0001], [0.000172, -3.7e-05, 1.998743], [2.811499, 2.811497, 1.996801], [1.404911, 1.4046, 3.997093], [4.218209, 1.404623, 3.996977], [1.404799, 4.217883, 3.997106], [4.218098, 4.217905, 3.99699], [5.622836, -0.000457, 5.99534], [2.81151, 2.811008, 5.997282], [0.0, -0.0, 0.0], [2.8115, 2.8115, 0.0], [4e-06, -0.000247, 3.997042], [2.811504, 2.811253, 3.997042], [2.811561, -7.2e-05, 2.001845], [4.6e-05, 2.811418, 2.001873], [2.811448, -0.000423, 5.992239], [-3.7e-05, 2.811088, 5.99221]]}}], "superlattice": {"thicknesses_A": {"KTa₀.₇₅Nb₀.₂₅O₃": 22.0, "SrSn₀.₅Ti₀.₅O₃": 25.8}, "atoms_held": [1, 3, 6, 8, 11, 14, 17, 20, 23, 26, 29, 31, 34, 36, 39, 42, 45, 48, 51, 53, 56, 59, 63, 66, 70, 73, 76, 79, 82, 85, 89, 92, 95, 98, 102, 105, 108, 111, 115, 118], "structure_before_relaxing_A": {"symbols": ["O", "O", "O", "O", "O", "O", "O", "O", "O", "O", "O", "O", "O", "O", "O", "O", "O", "O", "O", "O", "O", "O", "O", "O", "O", "O", "O", "O", "O", "O", "O", "O", "O", "Ta", "Ta", "Ta", "Ta", "Ta", "Ta", "Ta", "Ta", "Nb", "Nb", "Nb", "K", "K", "K", "K", "K", "K", "K", "K", "K", "K", "K", "O", "O", "O", "O", "O", "O", "O", "O", "O", "O", "O", "O", "O", "O", "O", "O", "O", "O", "O", "O", "O", "O", "O", "O", "O", "O", "O", "O", "O", "O", "O", "O", "O", "O", "O", "O", "O", "O", "O", "Sn", "Sn", "Sn", "Ti", "Ti", "Ti", "Ti", "Ti", "Ti", "Ti", "Sn", "Sn", "Sn", "Sr", "Sr", "Sr", "Sr", "Sr", "Sr", "Sr", "Sr", "Sr", "Sr", "Sr", "Sr", "Sr"], "cell": [[5.623, 0.0, 0.0], [0.0, 5.623, 0.0], [-0.028916, -0.001361, 47.81296]], "positions": [[1.376641, 1.40432, 47.81286], [1.405566, 1.405186, 7.993983], [1.405575, 1.404691, 15.988066], [4.217364, 1.405025, 7.994135], [4.217373, 1.40453, 15.988218], [1.376729, 4.216118, 47.812908], [1.405654, 4.216985, 7.994031], [1.405663, 4.21649, 15.988114], [4.217452, 4.216825, 7.994183], [4.217461, 4.21633, 15.988266], [0.000172, -3.7e-05, 1.998743], [0.000181, 5.622468, 9.992826], [0.00019, 5.621973, 17.986909], [2.811499, 2.811497, 1.996801], [2.811508, 2.811002, 9.990884], [2.811517, 2.810507, 17.984967], [1.404911, 1.4046, 3.997093], [1.40492, 1.404105, 11.991176], [1.404929, 1.40361, 19.985259], [4.218209, 1.404623, 3.996977], [4.218218, 1.404128, 11.99106], [4.218227, 1.403633, 19.985143], [1.404799, 4.217883, 3.997106], [1.404808, 4.217388, 11.991189], [1.404817, 4.216893, 19.985272], [4.218098, 4.217905, 3.99699], [4.218107, 4.21741, 11.991073], [4.218116, 4.216915, 19.985156], [-0.000164, 5.622543, 5.99534], [-0.000155, 5.622048, 13.989423], [2.81151, 2.811008, 5.997282], [2.811519, 2.810513, 13.991365], [2.811528, 2.810018, 21.985448], [0.0, -0.0, -0.0], [9e-06, 5.622505, 7.994083], [1.8e-05, 5.62201, 15.988166], [2.811509, 2.811005, 7.994083], [2.811518, 2.81051, 15.988166], [4e-06, 5.622753, 3.997042], [1.3e-05, 5.622258, 11.991125], [2.2e-05, 5.621763, 19.985208], [2.811504, 2.811253, 3.997042], [2.811513, 2.810758, 11.991125], [2.811522, 2.810263, 19.985208], [2.811561, 5.622928, 2.001845], [2.81157, 5.622433, 9.995928], [2.811579, 5.621938, 17.990011], [4.6e-05, 2.811418, 2.001873], [5.5e-05, 2.810923, 9.995956], [6.4e-05, 2.810428, 17.990039], [2.811448, 5.622577, 5.992239], [2.811457, 5.622082, 13.986322], [-3.7e-05, 2.811088, 5.99221], [-2.8e-05, 2.810593, 13.986293], [-1.9e-05, 2.810098, 21.980376], [1.334927, 1.53717, 23.765877], [1.326022, 1.53717, 31.713333], [1.317117, 1.53717, 39.660789], [4.080338, 1.333117, 24.177359], [4.071433, 1.333117, 32.124815], [4.062528, 1.333117, 40.072271], [4.08254, 1.334478, 0.206767], [1.538258, 4.287161, 23.763824], [1.529353, 4.287161, 31.71128], [1.520448, 4.287161, 39.658736], [4.28367, 4.083108, 24.175307], [4.274765, 4.083108, 32.122763], [4.26586, 4.083108, 40.070219], [4.285872, 4.084469, 0.204715], [0.27441, 0.024284, 26.003047], [0.265505, 0.024284, 33.950503], [0.2566, 0.024284, 41.897959], [2.528233, 2.835784, 25.911865], [2.519328, 2.835784, 33.859321], [2.510423, 2.835784, 41.806777], [1.264386, 1.475661, 28.151087], [1.255481, 1.475661, 36.098543], [1.246576, 1.475661, 44.045999], [4.141974, 1.271608, 27.739605], [4.133069, 1.271608, 35.687061], [4.124164, 1.271608, 43.634517], [1.467717, 4.34867, 28.149035], [1.458812, 4.34867, 36.096491], [1.449907, 4.34867, 44.043947], [4.345306, 4.144617, 27.737553], [4.336401, 4.144617, 35.685009], [4.327496, 4.144617, 43.632465], [5.344186, 5.595994, 21.938137], [5.335281, 5.595994, 29.885593], [5.326376, 5.595994, 37.833049], [5.317471, 5.595994, 45.780505], [3.081458, 2.784494, 29.976774], [3.072553, 2.784494, 37.92423], [3.063648, 2.784494, 45.871686], [-0.002202, 5.621639, 23.970592], [-0.011107, 5.621639, 31.918048], [-0.020012, 5.621639, 39.865504], [2.809298, 2.810139, 23.970592], [2.800393, 2.810139, 31.918048], [2.791488, 2.810139, 39.865504], [2.8115, 2.8115, 0.0], [-0.006654, 5.621639, 27.94432], [-0.015559, 5.621639, 35.891776], [-0.024464, 5.621639, 43.839232], [2.804846, 2.810139, 27.94432], [2.795941, 2.810139, 35.891776], [2.787036, 2.810139, 43.839232], [2.823226, 5.554362, 25.956818], [2.814321, 5.554362, 33.904274], [2.805416, 5.554362, 41.85173], [5.602418, 2.742862, 25.958094], [5.593513, 2.742862, 33.90555], [5.584608, 2.742862, 41.853006], [2.79537, 0.065916, 21.984366], [2.786465, 0.065916, 29.931822], [2.77756, 0.065916, 37.879278], [2.768655, 0.065916, 45.826734], [0.007274, 2.877416, 29.930545], [-0.001631, 2.877416, 37.878001], [-0.010536, 2.877416, 45.825457]]}, "structure_after_relaxing_A": {"symbols": ["O", "O", "O", "O", "O", "O", "O", "O", "O", "O", "O", "O", "O", "O", "O", "O", "O", "O", "O", "O", "O", "O", "O", "O", "O", "O", "O", "O", "O", "O", "O", "O", "O", "Ta", "Ta", "Ta", "Ta", "Ta", "Ta", "Ta", "Ta", "Nb", "Nb", "Nb", "K", "K", "K", "K", "K", "K", "K", "K", "K", "K", "K", "O", "O", "O", "O", "O", "O", "O", "O", "O", "O", "O", "O", "O", "O", "O", "O", "O", "O", "O", "O", "O", "O", "O", "O", "O", "O", "O", "O", "O", "O", "O", "O", "O", "O", "O", "O", "O", "O", "O", "Sn", "Sn", "Sn", "Ti", "Ti", "Ti", "Ti", "Ti", "Ti", "Ti", "Sn", "Sn", "Sn", "Sr", "Sr", "Sr", "Sr", "Sr", "Sr", "Sr", "Sr", "Sr", "Sr", "Sr", "Sr", "Sr"], "cell": [[5.623, 0.0, 0.0], [0.0, 5.623, 0.0], [-0.028916, -0.001361, 47.81296]], "positions": [[1.370966, 1.389226, 47.677438], [1.405566, 1.405186, 7.993983], [1.403255, 1.399495, 15.979314], [4.217364, 1.405025, 7.994135], [4.219749, 1.400049, 15.994254], [1.369207, 4.202691, 47.685264], [1.405654, 4.216985, 7.994031], [1.40329, 4.215244, 15.979607], [4.217452, 4.216825, 7.994183], [4.220212, 4.214187, 15.994586], [0.037466, -0.000277, 1.993324], [0.000181, 5.622468, 9.992826], [0.022379, 5.617184, 17.98601], [2.782519, 2.818183, 1.986314], [2.811508, 2.811002, 9.990884], [2.783944, 2.803468, 17.975629], [1.405761, 1.411729, 3.998239], [1.40492, 1.404105, 11.991176], [1.418956, 1.371815, 20.048942], [4.22622, 1.4122, 3.976616], [4.218218, 1.404128, 11.99106], [4.194934, 1.375701, 19.96008], [1.408906, 4.230226, 3.999936], [1.404808, 4.217388, 11.991189], [1.419627, 4.231446, 20.046216], [4.224362, 4.229633, 3.978421], [4.218107, 4.21741, 11.991073], [4.197287, 4.225253, 19.956792], [-0.002618, 5.626267, 5.993754], [-0.000155, 5.622048, 13.989423], [2.817918, 2.814297, 5.996514], [2.811519, 2.810513, 13.991365], [2.892594, 2.804286, 21.940342], [0.010359, 0.059093, 0.034416], [9e-06, 5.622505, 7.994083], [0.000972, 5.619269, 15.969728], [2.811509, 2.811005, 7.994083], [2.808813, 2.80759, 15.999602], [0.005189, 5.626014, 4.013643], [1.3e-05, 5.622258, 11.991125], [0.016623, 5.612816, 19.96056], [2.812294, 2.81516, 3.962737], [2.811513, 2.810758, 11.991125], [2.842579, 2.80062, 20.020212], [2.818311, 5.646164, 1.985534], [2.81157, 5.622433, 9.995928], [2.814901, 5.615822, 17.968289], [0.009161, 2.83108, 1.984225], [5.5e-05, 2.810923, 9.995956], [0.004026, 2.804153, 17.982049], [2.814124, 5.625306, 5.988585], [2.811457, 5.622082, 13.986322], [0.001005, 2.814393, 5.988549], [-2.8e-05, 2.810593, 13.986293], [0.006534, 2.798534, 22.04012], [1.502454, 1.377707, 23.874253], [1.326022, 1.53717, 31.713333], [1.307705, 1.543873, 39.678198], [4.186339, 1.421521, 24.115093], [4.071433, 1.333117, 32.124815], [4.051549, 1.321521, 40.06679], [4.220231, 1.404113, -0.00882], [1.47687, 4.193128, 23.881451], [1.529353, 4.287161, 31.71128], [1.527477, 4.29317, 39.676776], [4.167633, 4.195488, 24.117866], [4.274765, 4.083108, 32.122763], [4.274062, 4.071692, 40.065579], [4.197733, 4.213988, -0.00432], [0.223678, 0.015887, 26.013231], [0.265505, 0.024284, 33.950503], [0.213938, 0.022785, 41.906128], [2.588868, 2.808189, 25.92697], [2.519328, 2.835784, 33.859321], [2.543601, 2.833567, 41.8194], [1.245835, 1.501443, 28.132492], [1.255481, 1.475661, 36.098543], [1.179047, 1.529539, 44.007108], [4.119024, 1.247702, 27.769765], [4.133069, 1.271608, 35.687061], [4.06833, 1.214052, 43.719272], [1.499386, 4.374037, 28.129498], [1.458812, 4.34867, 36.096491], [1.500819, 4.406159, 44.002911], [4.377651, 4.113808, 27.758467], [4.336401, 4.144617, 35.685009], [4.374047, 4.095844, 43.713717], [5.496647, 5.610075, 21.923047], [5.346882, 5.59186, 29.888437], [5.326376, 5.595994, 37.833049], [5.446988, 5.589702, 45.83071], [3.077602, 2.784193, 29.985091], [3.072553, 2.784494, 37.92423], [2.930181, 2.7936, 45.88907], [0.009548, 5.607729, 23.97353], [-0.011107, 5.621639, 31.918048], [-0.02237, 5.619433, 39.866247], [2.788061, 2.794533, 24.020026], [2.800393, 2.810139, 31.918048], [2.79793, 2.807057, 39.868556], [2.850537, 2.894201, 0.035652], [-0.014199, 5.628309, 27.944206], [-0.015559, 5.621639, 35.891776], [-0.00432, 5.61586, 43.848401], [2.811043, 2.815095, 27.960046], [2.795941, 2.810139, 35.891776], [2.779781, 2.803919, 43.857358], [2.810209, 5.586367, 25.943694], [2.814321, 5.554362, 33.904274], [2.80351, 5.544941, 41.865832], [5.606474, 2.772783, 25.931838], [5.593513, 2.742862, 33.90555], [5.587939, 2.735589, 41.868534], [2.828179, -0.016109, 22.072292], [2.78768, 0.071427, 29.932451], [2.77756, 0.065916, 37.879278], [2.801757, 0.053554, 45.871347], [0.009136, 2.885591, 29.927205], [-0.001631, 2.877416, 37.878001], [-0.024325, 2.866143, 45.871798]]}}, "run_times": ["r²SCAN relaxation of a strained layer in the DFT code, 4 runs (20 atoms): 23 to 81 s each on 16 vCPUs (AMD EPYC, Intel Xeon).", "r²SCAN bands and permittivity of a strained layer in the DFT code, 2 runs (20 atoms): 158 to 178 s each on 16 vCPUs (Intel Xeon).", "r²SCAN, HSE06, dielectric-dependent hybrid and spin–orbit levels of a strained layer in the DFT code, 2 runs (20 atoms): 140 to 250 s each on 16 vCPUs (AMD EPYC, Intel Xeon).", "r²SCAN relaxation of the superlattice (120 atoms): 268 s on 16 vCPUs (Intel Xeon)."]}